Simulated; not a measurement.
{"formula": "K2HgSnTe2Se2", "space_group": "Fmm2", "property": "Mössbauer parameters", "of": {"nucleus": "119Sn"}, "method": {"name": "r²SCAN+rVV10", "program": "dft", "known_error": "In our tests its isomer shifts missed 27 measured ones by 0.12 mm/s on average, and its splittings were typically a quarter off, and too large for tin(II)."}, "notes": ["The parameters are for atoms at rest. Velocities are for the γ ray of 23.87 keV. The splitting has the sign of eQVzz, for the excited level's tabulated quadrupole moment Q of −132 mb (Stone, IAEA, INDC(NDS)-0833, 2021).", "The isomer shift is against CaSnO₃ or SnO₂, from the density at the nucleus by a straight line that is fitted to the measured shifts of 27 sites. How well it ranks similar crystals hasn't been tested.", "Spin–orbit coupling is left out, which can move the gradients at and beside Hg, Sn and Te. In our tests it moved some heavy elements' by next to nothing, and Bi's in Bi₂Se₃ by over half.", "The remaining notes are on the crystal's structure and ground state.", "Without spin–orbit coupling, a narrow gap in r²SCAN+rVV10 of a compound of Sb, Te, Hg or Tl can be too wide as well as too narrow."], "structure": {"cell": {"a": 11.694, "b": 11.849, "c": 7.205}, "sites": [["K", "8b", 0.25, 0.25, 0], ["Hg", "4a", 0, 0, 0.0083], ["Sn", "4a", 0, 0, 0.4905], ["Te", "8d", 0.1806, 0, 0.7409], ["Se", "8c", 0, 0.1694, 0.2712]], "relaxed_in": "r²SCAN+rVV10", "starting_structure": "a calculated one from the Open Quantum Materials Database"}, "values": {"sites": {"Sn": {"isomer_shift_mm_per_s": 1.72, "quadrupole_splitting_mm_per_s": -0.21, "Vzz_1e21_V_per_m2": 2.45, "asymmetry": 0.57, "Vzz_axis": "along a"}}}, "ground_state": {"method": "r²SCAN+rVV10", "program": "dft", "energy_above_hull_meV_per_atom": 14, "magnetic_order": "none"}, "notes_on_the_results": {"notes": ["By Löwdin's projections, Sn's valence shell holds 1.32 s and 2.18 p electrons, of which the p orbital along the axis of Vzz holds 0.75 electrons, and the two across it 0.72 each on average. These counts move charge from anions to cations, so they compare only between sites with like neighbours, and to about 0.03 electron. In our tests an imbalance of under 0.2 electron followed the gradient poorly. In a few test crystals an s electron was worth about +3.6 mm/s of shift, and a p electron −0.4."]}, "run_times": {"this_property": ["r²SCAN+rVV10 single point with electric field gradients (8 atoms, 192 k-points): 52 s on 4 vCPUs (Intel Xeon).", "r²SCAN+rVV10 single point (8 atoms, 192 k-points): 65 s on 4 vCPUs (Intel Xeon).", "Together these used 7.8 vCPU-minutes."]}}